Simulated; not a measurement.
{"defect": "a vacancy of O", "passivant": "H", "place": "0.0 Å into the Si from interface 1, the upper (001) face of Si under SiO₂", "stack": "HfO₂/SiO₂ on Si(001) (model 2)", "series": ["the passivants of one O vacancy (at O99, a vacancy of O) in a stack of HfO₂/SiO₂ on Si(001) (model 2), by the passivant", "H at the O vacancy of amorphous SiO₂ in a stack of HfO₂/SiO₂ on Si(001) (model 2), by its depth at interface 1, the upper (001) face of Si under SiO₂"], "model": "The clean cell has 289 atoms and is 10.9 × 10.9 Å in the plane. It repeats 16 Å of Si, 6 Å of amorphous SiO₂, 11 Å of amorphous HfO₂ and 6 Å of amorphous SiO₂, with no vacuum. The cell is a periodic stack of 16 Å of Si(001), at its own r²SCAN lattice in the plane, and 11 Å of amorphous HfO₂, of about 9.3 g/cm³, with 6 Å of amorphous SiO₂ between them on each side. The channel's two faces have 24 Si–O and 4 Si–H bonds, and 2 Si–Si between their own atoms. The film has just enough oxygen to close every shell. The learned potentials NEP89 and PET-MAD melted the film and cooled it over about 160 ps, with restraints that kept the faces' chosen bonds, the layers and a small dipole, and kept it from crystallising. It was chosen from several such quenches for a clean gap and a weak field in the channel, in r²SCAN. r²SCAN made and undid 48 defects in it, to let it settle, and relaxed its atoms and its period. A real interface has many local structures, and this is only one model. The disorder of so small a cell leaves a built-in field of about 0.6 V/nm in the film, in HSE06, which shifts its levels with depth.", "method": "Plane-wave PAW DFT in our DFT code, with waves that fade out about a cutoff of 510 eV and end at 561, the one k-point (¼, ¼, ¼) and 0.01 eV of Gaussian smearing. The meta-GGA r²SCAN and the screened hybrid HSE06 each relaxed all the atoms, at a fixed lattice. The learned potential PET-MAD, which knows no charge, relaxed 44 starts of the bare defect and 48 with the passivant, and proposed their forms. Rough neutral single points, and then the relaxed states' orbitals, suggested which charges could be stable with the Fermi level between about -1.6 and 2.7 eV on HSE06's scale below. No charge past ±4 was tried, nor past ±2 in a cell that differs from the clean one only by an O atom or an added H. r²SCAN relaxed the likeliest forms, and any that were built by rule, with the charge +2, +1 or 0 when bare and +1, 0 or −1 with the passivant. In each charge that the bare defect or the passivated one held, it also relaxed any new form among the lowest two that another learned potential found from those forms and 32 or more distortions. For the bare and the passivated defect that search had two rounds, whose starts and forms are counted together, repeats included. The second had more and other distortions, and handed up to twice as many forms to r²SCAN. HSE06 relaxed the lowest of them, and further starts. Each charge's lowest state was then solved again with a free spin and a search for lower electronic states. A charge counts only if it stays at the defect, and its periodic images are removed by this study's own solution of Komsa and Pasquarello's model for layered dielectrics. The single points are only of the charges that HSE06 holds. So small a cell can't show a shallow level. A layer's band edges are calculated apart, in the same functional on a k-mesh, and lined up by the potential at its inner atoms. They are the bulk material's, and lack a thin layer's confinement, though a monolayer's are those of the lone sheet. A crystal's have r²SCAN's shift from spin–orbit coupling, which nothing else has, and a glass's lie in the tails of its bands. No energy has vibrations or temperature.", "known_errors": "Against 10 measured activation energies of H₂'s reaction with dangling bonds and of the H's loss, with zero-point terms, HSE06 was 0.35 eV off on average (16% of their size). That missed our marks, but beat predicting no change between like cases. The others' mean misses were: HISS 0.36 eV (17%), r²SCAN 0.39 eV (18%). At the Si and Ge of a channel, its barriers counted from H₂ in the gas were on average 0.33 eV too low (21%), and its energies to free an H atom 0.48 eV too high (18%). Some of the measured barriers count from H₂ dissolved in the oxide, which could move that first error by 0.1 eV (6%) either way. Those are all in Si, SiGe, SiC or SiO₂, and no other material's, passivant's or step's energy was checked. r²SCAN's anharmonic X–H stretches were on average 2.6% from 12 measured ones, some of them on free surfaces. That failed our check, as it did no better between like cases than predicting no change. Against 10 measured levels of dangling bonds at Si and SiC under SiO₂, HSE06 was 0.58 eV off on average (28% of the gap). That failed our check, as it did no better between like cases than predicting no change. On Si its +1/0 levels were on average 0.31 eV too low (28%), and its 0/−1 levels 0.13 eV too high (12%). On SiC those of a C adatom over a second-layer C, which may not be the measured centre, were 2.01 eV too high (62%). Against 46 measured levels of main-group defects in bulk crystals, placed in the middle of such stacks' channels, HSE06 gave a value for 43, and was 0.13 eV off on average (7% of the gap). That missed our marks, but beat predicting no change between like cases. Against 24 measured levels of transition metals placed likewise, HSE06 was 0.18 eV off on average (13% of the gap). That passed our check. Against 9 measured levels in insulators, which are less surely assigned, HSE06 gave a value for 7, and was 0.54 eV off on average (8% of the insulator's calculated gap), mostly too low. That missed our marks, but beat predicting no change between like cases. Against 36 measured valence offsets at insulators, HSE06 was 0.73 eV off on average (36% of their size), mostly too low. That missed our marks, but beat predicting no change between like cases. HSE06's isotropic hyperfine couplings were a median of 22% from 9 measured ones. That missed our marks, but beat predicting no change between like cases. This stack's HSE06 barrier for holes from Si into amorphous SiO₂, as a mean over its interfaces, is 0.63 eV (14%) under the median of 4 laboratories' measurements. This stack's HSE06 barrier for holes from amorphous HfO₂ into amorphous SiO₂, as a mean over its interfaces, is 0.32 eV (32%) under the median of 2 laboratories' measurements. This stack's HSE06 barrier for electrons from the valence edge of Si into amorphous SiO₂, as a mean over its interfaces, is 0.60 eV (14%) under the median of 2 laboratories' measurements. A 4×4 k-mesh moved r²SCAN's formation energies of seven defects by up to 0.03 eV (about 1%) in a stack on Si that is 12 Å wide, and a Si vacancy's by 0.18 eV (about 5%) in one of 11 Å. The search for forms had one round unless the method says two, and it can miss a lower one, above all in a glass. After one round, a harder search put some charge over 0.1 eV lower in r²SCAN in 18 of 70 random defects, by 0.55 eV on average (19% of those formation energies) and up to 1.3. After two, a third round did so in 8 of 50 others, by 0.47 eV on average (23% of those formation energies) and up to 1.0. A state with fewer than two unpaired electrons had our DFT code's light search for lower electronic states, and its standard one lowered none of 180 such states. In 139 defects, VASP's r²SCAN levels on the same structures differed by 0.02 eV on average (0.8% of the first layer's HSE06 gap). In 73 cases drawn at random, a wider search from another seed found a passivated form over 0.1 eV lower in r²SCAN for 21, by up to 3.44 eV (74% of its binding energy). In 69 cases, VASP's r²SCAN binding energy on the same structures differed by 0.03 eV on average (0.5%).", "notes": ["The lone interstitial: In HSE06's charge +1 it brings the new bonds Si39–H290 and Si47–H290. In HSE06's charge −1 it brings the new bond Si57–H290.", "Bare: Other charges were tried only in r²SCAN, which gave none that HSE06 took up. This cell can't show a shallow level."], "conventions": "Edges, levels and orbitals count from each functional's own valence edge of Si, where that layer comes nearest to the bare defect, though a lone interstitial inside that layer counts from the edge at its own place. A built-in field makes that edge vary with depth, which moves any energy that changes the charge. A binding energy is what it takes to remove the passivant, and a reaction energy is negative where passivation gives energy off. An energy at an edge or at mid-gap has the Fermi level there in Si, and each defect in its lowest held charge. Atoms keep their numbers in the clean stack, added ones follow those, and z runs across the layers. Each near atom is at its periodic image nearest the defect, so a bond may cross the cell's edge. An IAO charge is an atom's charge in our DFT code's intrinsic atomic orbitals.", "band_edges_eV": {"HSE06": {"Si": {"valence": 0.0, "conduction": 1.13}, "amorphous SiO₂": {"valence": -3.96, "conduction": 3.52}, "amorphous HfO₂": {"valence": -3.32, "conduction": 2.24}}, "HISS": {"Si": {"valence": 0.0, "conduction": 1.41}, "amorphous SiO₂": {"valence": -4.47, "conduction": 4.07}, "amorphous HfO₂": {"valence": -3.77, "conduction": 2.59}}, "TASK": {"Si": {"valence": 0.0, "conduction": 1.0}, "amorphous SiO₂": {"valence": -3.73, "conduction": 4.77}, "amorphous HfO₂": {"valence": -3.05, "conduction": 2.27}}, "r²SCAN": {"Si": {"valence": 0.0, "conduction": 0.76}, "amorphous SiO₂": {"valence": -3.35, "conduction": 3.01}, "amorphous HfO₂": {"valence": -2.78, "conduction": 1.67}}, "G₀W₀ from HSE06, in the bulk crystal, on HSE06's scale, with no like correction to the defect's levels": {"known_error": "G₀W₀'s edges aren't shown to be better than the hybrids'. It has no vertex terms or vibrations, its gap of Si is 1.41 eV, or 26% over the 1.12 measured at room temperature, and a start from r²SCAN made seven crystals' gaps 6 to 15% narrower.", "Si": {"valence": -0.55, "conduction": 0.86}}}, "binding_energy_eV": {"against a free H atom": {"with both in charge 0": {"HSE06": 1.37, "HISS": 1.47, "r²SCAN": 1.54}, "at the valence edge": {"HSE06": 2.28, "HISS": 2.52, "r²SCAN": 2.18}, "at mid-gap": {"HSE06": 1.72, "HISS": 1.82, "r²SCAN": 1.8}, "at the conduction edge": {"HSE06": 1.71, "HISS": 1.68, "r²SCAN": 1.74}}, "against interstitial H, as found at one place 6.5 Å into the Si": {"at the valence edge, where HSE06 gives that the charge +1": {"HSE06": 0.89, "r²SCAN": 0.9}, "at mid-gap, where HSE06 gives that the charge +1": {"HSE06": 0.89, "r²SCAN": 0.9}, "at the conduction edge, where HSE06 gives that the charge −1": {"HSE06": 0.68, "r²SCAN": 0.77}}}, "reaction_energy_at_mid-gap_eV": {"exchanging atoms with H₂ molecules": {"HSE06": 0.54, "HISS": 0.45, "r²SCAN": 0.53}}, "effect on the gap of Si": {"bare, it is neutral across the gap; with the passivant, it has a deep level in the gap": ["HSE06", "HISS", "TASK", "r²SCAN"]}, "lowest_held_charges_as_the_Fermi_level_rises_through_that_gap": {"bare": {"HSE06": ["0"], "HISS": ["0"], "TASK": ["0"], "r²SCAN": ["0"]}, "passivated": {"HSE06": ["+1", "−1"], "HISS": ["+1", "0", "−1"], "TASK": ["+1", "−1"], "r²SCAN": ["+1", "−1"]}}, "charge_transition_levels_eV": {"bare": "No deep level was found.", "passivated": {"+1/0, which are never the lowest together in HSE06": {"HSE06": 0.92, "HISS": 1.05, "TASK": 0.84, "r²SCAN": 0.65}, "+1/−1": {"HSE06": 0.85, "HISS": 1.12, "TASK": 0.59, "r²SCAN": 0.6}, "0/−1, which are never the lowest together in HSE06": {"HSE06": 0.79, "HISS": 1.2, "TASK": 0.33, "r²SCAN": 0.56}}}, "agreement_of_the_functionals": {"spread_of_the_binding_energy_at_mid-gap": "0.10 eV, or 6% of HSE06's binding energy", "all_give_the_reaction_with_the_elements_one_sign": true}, "bare_at_mid-gap_in_HSE06": [{"charge": "0", "net_spin_moment_mu_B": 0, "atoms": [{"atom": "Si94", "bonds_angstrom": {"O105": 1.653, "Si86": 2.355, "Si85": 2.418, "Si91": 2.518}, "bond_angles_degrees": [102.4, 102.9, 103.7, 106.3, 119.1, 120.2], "iao_charge": 0.57, "iao_charge_in_the_clean_stack": 1.09}, {"atom": "Si91", "bonds_angstrom": {"O102": 1.644, "Si81": 2.374, "Si88": 2.397, "Si94": 2.518}, "bond_angles_degrees": [101.4, 107.3, 107.4, 110.6, 113.6, 116.7], "iao_charge": 0.55, "iao_charge_in_the_clean_stack": 1.08}], "distances_across_the_defect_angstrom": {"Si94–Si91": 2.52}, "new_bonds_angstrom": {"Si91–Si94": 2.52}, "largest_move_of_a_host_atom_angstrom": {"within 5 Å": 0.4, "beyond": 0.16}, "included_correction_for_periodic_images_eV": 0.0}], "passivated_in_HSE06": [{"charge": "+1", "net_spin_moment_mu_B": 0, "atoms": [{"atom": "H290", "bonds_angstrom": {"Si91": 1.675, "Si94": 1.693}, "bond_angles_degrees": [164.9], "iao_charge": -0.17}, {"atom": "Si94", "bonds_angstrom": {"O105": 1.611, "H290": 1.693, "Si86": 2.326, "Si85": 2.388}, "bond_angles_degrees": [95.3, 98.8, 105.0, 111.2, 112.5, 127.7], "iao_charge": 0.82, "iao_charge_in_the_clean_stack": 1.09}, {"atom": "Si91", "bonds_angstrom": {"O102": 1.607, "H290": 1.675, "Si81": 2.322, "Si88": 2.348}, "bond_angles_degrees": [100.1, 100.5, 103.8, 105.1, 117.4, 125.6], "iao_charge": 0.8, "iao_charge_in_the_clean_stack": 1.08}], "distances_across_the_defect_angstrom": {"Si94–Si91": 3.34}, "new_bonds_angstrom": {"Si91–H290": 1.68, "Si94–H290": 1.69}, "largest_move_of_a_host_atom_angstrom": {"within 5 Å": 0.2, "beyond": 0.08}, "localised_orbitals": [{"eV": 1.09, "spin": "both", "filling": 0.0, "share_on_the_near_atoms": 0.5, "largest_shares": {"Si91": 0.1, "Si94": 0.09, "H290": 0.09, "Si81": 0.05}}], "included_correction_for_periodic_images_eV": -0.05, "near_atoms_angstrom": {"H290": [-0.02, -0.03, -0.15], "Si91": [1.16, 1.13, -0.45], "Si94": [-1.14, -1.29, -0.27], "O102": [1.71, 1.37, 1.04], "O105": [-1.3, -1.86, 1.22], "Si85": [-2.74, -0.03, -1.53], "Si88": [-0.15, 2.82, -1.41], "Si86": [0.07, -2.72, -1.65], "Si81": [2.84, -0.06, -1.53], "Si80": [-1.4, 1.41, -2.86], "Si73": [1.46, -1.35, -2.96], "Si216": [2.54, 2.53, 1.79], "Si146": [-1.82, -2.4, 2.7], "H100": [1.84, -3.61, 0.88], "Si70": [0.02, 0.06, -4.21], "O283": [-0.8, -1.85, 3.81], "Si89": [1.2, -4.25, -0.3], "O221": [1.41, 3.44, 2.48], "H106": [-4.19, 1.36, 0.99]}}, {"charge": "0", "net_spin_moment_mu_B": 1, "atoms": [{"atom": "H290", "bonds_angstrom": {"Si91": 1.493}, "iao_charge": -0.14}, {"atom": "Si94", "bonds_angstrom": {"O105": 1.647, "Si86": 2.32, "Si85": 2.374}, "bond_angles_degrees": [108.9, 111.9, 128.4], "iao_charge": 0.52, "iao_charge_in_the_clean_stack": 1.09}, {"atom": "Si91", "bonds_angstrom": {"H290": 1.493, "O102": 1.626, "Si81": 2.329, "Si88": 2.354}, "bond_angles_degrees": [103.5, 103.6, 105.9, 106.0, 115.2, 121.3], "iao_charge": 0.7, "iao_charge_in_the_clean_stack": 1.08}], "distances_across_the_defect_angstrom": {"Si94–Si91": 4.0}, "new_bonds_angstrom": {"Si91–H290": 1.49}, "largest_move_of_a_host_atom_angstrom": {"within 5 Å": 0.86, "beyond": 0.06}, "hirshfeld_spins": {"Si94": 0.47, "Si85": 0.07}, "hyperfine_couplings_MHz": [{"atom": "Si94", "isotope": "Si-29", "isotropic": -313.2, "principal_values": [-428.9, -257.0, -253.7]}, {"atom": "Si85", "isotope": "Si-29", "isotropic": -58.2, "principal_values": [-67.6, -55.2, -51.8]}, {"atom": "Si80", "isotope": "Si-29", "isotropic": -39.6, "principal_values": [-50.2, -34.8, -33.7]}, {"atom": "Si93", "isotope": "Si-29", "isotropic": -35.4, "principal_values": [-37.6, -34.5, -34.1]}], "localised_orbitals": [{"eV": -0.02, "spin": "up", "filling": 1.0, "share_on_the_near_atoms": 0.53, "largest_shares": {"Si94": 0.28, "Si85": 0.05, "O105": 0.04}}, {"eV": 1.5, "spin": "down", "filling": 0.0, "share_on_the_near_atoms": 0.53, "largest_shares": {"Si94": 0.26, "Si85": 0.06, "Si80": 0.04, "Si86": 0.04}}], "included_correction_for_periodic_images_eV": 0.0}, {"charge": "−1", "net_spin_moment_mu_B": 0, "atoms": [{"atom": "H290", "bonds_angstrom": {"Si94": 1.532}, "iao_charge": -0.18}, {"atom": "Si94", "bonds_angstrom": {"H290": 1.532, "O105": 1.725, "Si85": 2.435, "Si86": 2.489, "Si91": 2.509}, "iao_charge": 0.52, "iao_charge_in_the_clean_stack": 1.09}, {"atom": "Si91", "bonds_angstrom": {"O102": 1.66, "Si81": 2.362, "Si88": 2.401, "Si94": 2.509}, "bond_angles_degrees": [100.5, 107.5, 108.0, 109.7, 114.4, 116.3], "iao_charge": 0.5, "iao_charge_in_the_clean_stack": 1.08}], "distances_across_the_defect_angstrom": {"Si94–Si91": 2.51}, "new_bonds_angstrom": {"Si91–Si94": 2.51, "Si94–H290": 1.53}, "largest_move_of_a_host_atom_angstrom": {"within 5 Å": 0.48, "beyond": 0.37}, "localised_orbitals": [{"eV": 0.42, "spin": "both", "filling": 1.0, "share_on_the_near_atoms": 0.58, "largest_shares": {"Si86": 0.16, "Si94": 0.09, "Si91": 0.07, "H290": 0.07}}], "included_correction_for_periodic_images_eV": -0.06}], "hydrogen's_vibrations_in_r²SCAN": {"charge": "+1", "harmonic_modes_of_its_H_with_all_other_atoms_held_per_cm": [638, 805, 1517], "their_zero_point_energy_eV": {"H": 0.184, "D": 0.13}}, "higher_forms_with_the_passivant": {"charge +1": {"r²SCAN": [{"eV_higher": 0.41, "net_spin_moment_mu_B": 0, "new_bonds_angstrom": {"Si85–H290": 1.64, "Si91–Si94": 2.5, "Si94–H290": 1.65}, "broken_bonds_angstrom": {"Si85–Si94": 3.17}}, {"eV_higher": 0.54, "net_spin_moment_mu_B": 0, "new_bonds_angstrom": {"Si81–H290": 1.61, "Si91–Si94": 2.5, "Si91–H290": 1.63}, "broken_bonds_angstrom": {"Si81–Si91": 3.05}}, {"eV_higher": 0.59, "net_spin_moment_mu_B": 0, "new_bonds_angstrom": {"Si88–H290": 1.59, "Si91–Si94": 2.49, "Si91–H290": 1.65}, "broken_bonds_angstrom": {"Si88–Si91": 3.18}}, {"eV_higher": 0.93, "net_spin_moment_mu_B": 0, "new_bonds_angstrom": {"Si91–Si94": 2.52, "O102–H290": 0.97}}, {"eV_higher": 0.96, "net_spin_moment_mu_B": 0, "new_bonds_angstrom": {"Si91–Si94": 2.43, "Si94–H290": 1.5}, "broken_bonds_angstrom": {"Si85–Si94": 3.78}}, {"eV_higher": 1.02, "net_spin_moment_mu_B": 0, "new_bonds_angstrom": {"Si91–Si94": 2.51, "O105–H290": 0.97}}]}, "charge 0": {"HSE06": [{"eV_higher": 0.2, "net_spin_moment_mu_B": 1, "new_bonds_angstrom": {"Si91–Si94": 2.42, "Si91–H290": 1.5}, "broken_bonds_angstrom": {"Si88–Si91": 3.62}}], "r²SCAN": [{"eV_higher": 0.07, "net_spin_moment_mu_B": 1, "new_bonds_angstrom": {"Si94–H290": 1.51}}, {"eV_higher": 0.18, "net_spin_moment_mu_B": 1, "new_bonds_angstrom": {"Si91–Si94": 2.43, "Si91–H290": 1.5}, "broken_bonds_angstrom": {"Si88–Si91": 3.62}}, {"eV_higher": 0.39, "net_spin_moment_mu_B": 1, "new_bonds_angstrom": {"Si91–Si94": 2.43, "Si94–H290": 1.5}, "broken_bonds_angstrom": {"Si85–Si94": 3.57}}, {"eV_higher": 1.04, "net_spin_moment_mu_B": 1, "new_bonds_angstrom": {"Si91–Si94": 2.42, "O102–H290": 0.97}}]}, "charge −1": {"r²SCAN": [{"eV_higher": 0.21, "net_spin_moment_mu_B": 0, "new_bonds_angstrom": {"Si91–H290": 1.48}}, {"eV_higher": 0.31, "net_spin_moment_mu_B": 0, "new_bonds_angstrom": {"Si91–Si94": 2.47, "Si94–H290": 1.54}}, {"eV_higher": 1.58, "net_spin_moment_mu_B": 0, "new_bonds_angstrom": {"Si91–Si94": 2.35, "O102–H290": 0.96}, "broken_bonds_angstrom": {"Si91–O102": 2.41}}]}}, "run_times": ["r²SCAN relaxation in our DFT code, 31 runs (289 to 290 atoms): 173 to 1,323 s each on 16 vCPUs (AMD EPYC, Intel Xeon, Intel Xeon 6975P-C, Intel Xeon Platinum 8488C).", "search of the defect's forms with the learned potential PET-MAD, 6 runs (288 to 290 atoms): 257 to 489 s each on 16 vCPUs (AMD EPYC, Intel Xeon).", "r²SCAN single point with a search for lower states in our DFT code, 4 runs (289 to 290 atoms): 187 to 353 s each on 32 vCPUs (AMD EPYC, Intel Xeon).", "r²SCAN rough single points on the proposed forms in our DFT code, 10 runs (288 to 290 atoms): 60 to 551 s each on 16 vCPUs (AMD EPYC, Intel Xeon, Intel Xeon 6975P-C, Intel Xeon Platinum 8375C).", "r²SCAN relaxation in our DFT code, 37 runs (288 to 289 atoms): 15 to 33 s each on one H100.", "relaxations with a learned potential, and not DFT, 15 runs (288 to 290 atoms): 5 to 14 s each on one shared H100.", "r²SCAN single point with a search for lower states in our DFT code, 4 runs (288 to 289 atoms): 19 to 23 s each on one H100.", "HSE06 relaxation in our DFT code, 5 runs (289 to 290 atoms): 627 to 1,210 s each on 32 vCPUs (AMD EPYC, Intel Xeon).", "HSE06 single point with a search for lower states in our DFT code (289 atoms): 73 s on one H200.", "HSE06 relaxation in our DFT code, 6 runs (288 to 289 atoms): 24 to 64 s each on one H100.", "HSE06 single point with a search for lower states in our DFT code, 4 runs (288 to 289 atoms): 66 to 77 s each on one H100.", "HISS single point with a search for lower states in our DFT code, 4 runs (288 to 289 atoms): 80 to 98 s each on one H100.", "HISS single point with a search for lower states in our DFT code (289 atoms): 122 s on one H200.", "TASK single point with a search for lower states in our DFT code, 4 runs (288 to 289 atoms): 20 s each on one H100.", "TASK single point with a search for lower states in our DFT code (289 atoms): 224 s on 32 vCPUs (AMD EPYC).", "r²SCAN displacements of hydrogen in our DFT code (289 atoms): 504 s on 16 vCPUs (Intel Xeon 6975P-C).", "HSE06 single point with a search for lower states in our DFT code, 3 runs (290 atoms): 3,099 to 5,285 s each on 60 vCPUs (Intel Xeon)."]}